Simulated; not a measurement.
{"guest": "Ti", "face": "γ-TiAl(110)", "about": "Ti in place of Al, from the face inwards. That bears on whether it gathers at the face of a growing film of TiAl, or is buried in it. The face was cut from the crystal with a = 2.81, c = 4.06 Å, with Al outermost. Its indices are those of the usual four-atom cell, whose a is √2 times that one. In r²SCAN+rVV10 a thinner clean slab has a lower magnetic state, which isn't used.", "method": "Plane-wave PAW DFT in VASP 6.6.1, with its usual datasets at 450 eV. rev-vdW-DF2 made the structures, from the proposals of the learned potential PET-MAD. RPBE, BEEF-vdW and r²SCAN+rVV10 are single points on those, with all lengths scaled to each one's own lattice. The face is an ideal one, in a small cell with no other defect, and energies are electronic unless they say otherwise. The slab is Al30Ti24, 11.2 Å thick with its lowest 18 atoms held, in a cell of 0.68 nm² by 24.7 Å. Its k-mesh is 3×3 for structures and 4×4 shifted for energies, which are extrapolated from a Gaussian smearing of 0.2 eV, and have a dipole correction. The slab's runs have no spin, and each state was tested for a magnet from one start in rev-vdW-DF2. Against rev-vdW-DF2's, lengths are +1.2% in RPBE, +0.4% in BEEF-vdW, +0.0% in r²SCAN+rVV10. The guest is counted from solid Ti, and the atom that it replaces from solid Al, which needn't be in equilibrium with this compound.", "search": "One Al atom was replaced in each of 3 of its planes. At each site, PET-MAD relaxed 32 starts up to 1.5 Å off the site, and DFT the lowest one or two that stayed within 2.4 Å of it and left the other atoms on theirs. Any structure in which whole planes of the film had slid was set aside, even if lower, since these values are for the unfaulted film. The guest may be lower between the atoms, on top of the face, or where a neighbour has filled the site, none of which is sought here, and nor is any barrier.", "known_errors": ["Our check against measurements, mostly quoted ones, had only lone atoms in pure metals, with no halogen and only two on a lattice site. It added the interstitials' zero-point energies. For the deepest H's energy against the enthalpy of solution in the bulk, in 14 cases (H), rev-vdW-DF2 was off by a mean 0.11 eV (24% of their mean size), and by 21% in the changes between them, which met our mark. The first figure is 42% in RPBE, 52% in BEEF-vdW and 23% in r²SCAN+rVV10. For the face's state against the deepest, beside the enthalpy of segregation, in 15 cases (C, S, Si and H), rev-vdW-DF2 was off by a mean 0.29 eV (23% of their mean size), and by 56% in the changes between them, which missed our mark. The first figure is 25% in RPBE, 25% in BEEF-vdW and 30% in r²SCAN+rVV10. Those on a lattice site were off by 0.70 eV (50%) and 0.75 eV (79%), against measurements that we had marked beforehand as weak.", "In random samples, the differences between a case's states and tops moved by a mean 0.01 eV (1% of their mean size) and at most 0.10 eV, in 174 cases, with two more k-points each way in rev-vdW-DF2. Lone atoms' formation energies then moved by a mean 0.01 eV (1% of their mean size) and at most 0.14 eV, in 171 cases. The Bader charges' grid wasn't tested.", "Our DFT code, a second code with its own datasets, differed on the energies between states and tops by a mean 0.02 eV (1% of their mean size) and at most 0.14 eV, in 122 cases, and in r²SCAN+rVV10 by a mean 0.02 eV (1% of their mean size) and at most 0.15 eV, in 122 cases. It didn't repeat the formation energies.", "On lattice sites, a larger slab moved those differences in rev-vdW-DF2 by a mean 0.11 eV (13% of their mean size) and at most 0.53 eV, in 18 cases, and the formation energies by a mean 0.09 eV (5% of their mean size) and at most 0.59 eV, in 20 cases.", "Between the atoms, a larger slab moved those differences in rev-vdW-DF2 by a mean 0.08 eV (4% of their mean size) and at most 0.37 eV, in 9 cases, and the formation energies by a mean 0.05 eV (4% of their mean size) and at most 0.20 eV, in 9 cases.", "With three times the starts, on the same potential, 1 of 119 states and 1 of 15 tops were new or over 0.05 eV lower."], "sites": [{"site_under_the_outermost_atoms_Å": 0.0, "the_guest_lies": "in the site", "formation_energy_eV": {"rev-vdW-DF2": 1.02, "RPBE": 0.9, "BEEF-vdW": 0.94, "r²SCAN+rVV10": 1.1, "range": "0.20 eV, 20% of their mean size", "signs": "agree"}, "energy_over_that_at_5.5_Å_eV": {"rev-vdW-DF2": 0.1, "RPBE": -0.01, "BEEF-vdW": -0.01, "r²SCAN+rVV10": -0.01, "range": "0.11 eV, of values near zero", "signs": "too near zero to tell"}, "in_rev-vdW-DF2": {"move_off_the_site_Å": 0.1, "height_over_the_clean_face's_outermost_atoms_Å": 0.1, "nearest_neighbours_Å": {"Al": [2.79, 2.83, 2.83], "Ti": [2.79, 2.79, 2.8, 2.81]}, "bader_charge_e": 0.34, "largest_move_of_a_film_atom_Å": 0.06, "it_and_its_neighbours_Å": "Ti 0.00 0.00 0.10; Al 0.00 0.00 -2.69; Ti 2.32 -0.67 -1.31; Ti -2.32 0.67 -1.31; Ti 1.41 1.96 -1.32; Ti -1.41 -1.96 -1.32; Al -0.92 2.67 -0.01; Al 0.92 -2.68 -0.01"}}, {"site_under_the_outermost_atoms_Å": 2.7, "the_guest_lies": "in the site", "formation_energy_eV": {"rev-vdW-DF2": 0.98, "RPBE": 0.95, "BEEF-vdW": 1.0, "r²SCAN+rVV10": 1.13, "range": "0.18 eV, 18% of their mean size", "signs": "agree"}, "energy_over_that_at_5.5_Å_eV": {"rev-vdW-DF2": 0.06, "RPBE": 0.04, "BEEF-vdW": 0.05, "r²SCAN+rVV10": 0.02, "range": "0.04 eV, of values near zero", "signs": "too near zero to tell"}, "in_rev-vdW-DF2": {"move_off_the_site_Å": 0.01, "height_over_the_clean_face's_outermost_atoms_Å": -2.72, "nearest_neighbours_Å": {"Al": [2.78, 2.81, 2.81, 2.82], "Ti": [2.8, 2.8, 2.83, 2.83, 2.84, 2.84, 2.85, 2.85]}, "bader_charge_e": 0.47, "largest_move_of_a_film_atom_Å": 0.06, "it_and_its_neighbours_Å": "Ti 0.00 0.00 -2.72; Al 0.00 0.00 0.05; Ti -2.32 0.68 -4.14; Ti 2.32 -0.68 -4.14; Al 0.91 -2.66 -2.71; Al -0.91 2.66 -2.71; Al 0.00 0.00 -5.54; Ti 1.43 1.98 -4.15; Ti -1.43 -1.98 -4.15; Ti -1.45 -1.99 -1.30; Ti 1.45 1.99 -1.30; Ti 2.37 -0.68 -1.30; Ti -2.37 0.68 -1.30"}}, {"site_under_the_outermost_atoms_Å": 5.5, "the_guest_lies": "in the site", "formation_energy_eV": {"rev-vdW-DF2": 0.92, "RPBE": 0.91, "BEEF-vdW": 0.94, "r²SCAN+rVV10": 1.11, "range": "0.20 eV, 21% of their mean size", "signs": "agree"}, "in_rev-vdW-DF2": {"move_off_the_site_Å": 0.02, "height_over_the_clean_face's_outermost_atoms_Å": -5.52, "nearest_neighbours_Å": {"Ti": [2.79, 2.79, 2.79, 2.8, 2.81, 2.81, 2.81, 2.82], "Al": [2.82, 2.82, 2.82, 2.83]}, "bader_charge_e": 0.43, "largest_move_of_a_film_atom_Å": 0.06, "it_and_its_neighbours_Å": "Ti 0.00 0.00 -5.52; Ti 2.32 -0.68 -4.14; Ti -2.33 0.68 -4.14; Ti -2.32 0.68 -6.92; Ti 2.33 -0.68 -6.92; Ti 1.43 1.98 -6.92; Ti -1.43 -1.98 -4.13; Ti -1.43 -1.98 -6.92; Ti 1.43 1.98 -4.13; Al -0.92 2.67 -5.53; Al 0.92 -2.67 -5.53; Al 0.00 0.00 -2.70; Al 0.00 0.00 -8.35"}}], "run_times": ["rev-vdW-DF2 single points on a crystal at several volumes in VASP, 3 runs (1 to 2 atoms): 267 to 539 s each on 16 vCPUs (AMD EPYC, Intel Xeon).", "RPBE single points on a crystal at several volumes in VASP, 3 runs (1 to 2 atoms): 19 to 63 s each on 16 vCPUs (AMD EPYC).", "BEEF-vdW single points on a crystal at several volumes in VASP, 3 runs (1 to 2 atoms): 256 to 542 s each on 16 vCPUs (AMD EPYC, Intel Xeon).", "r²SCAN+rVV10 single points on a crystal at several volumes in VASP, 3 runs (1 to 2 atoms): 100 to 160 s each on 16 vCPUs (AMD EPYC).", "a search with the learned potential PET-MAD, 4 runs (54 atoms): 42 to 53 s each on 16 vCPUs (AMD EPYC).", "rev-vdW-DF2 relaxation of a slab in VASP, with the learned potential PET-MAD choosing the steps, 5 runs (54 atoms): 562 to 1,112 s each on 16 vCPUs (AMD EPYC, Intel Xeon).", "rev-vdW-DF2 single point on a slab in VASP, with Bader's charges by critic2, 4 runs (54 atoms): 507 to 892 s each on 16 vCPUs (AMD EPYC, Intel Xeon).", "RPBE, BEEF-vdW and r²SCAN+rVV10 single points on a slab in VASP, 4 runs (54 atoms): 2,292 to 5,052 s each on 16 vCPUs (AMD EPYC).", "rev-vdW-DF2 test for spin in VASP, 4 runs (54 atoms): 1,442 to 1,912 s each on 16 vCPUs (AMD EPYC, Intel Xeon)."]}